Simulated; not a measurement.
{"material": "amorphous Zr₂₉Pb₂₃Bi₁₇Te₃₁ oxide", "family": "optical oxide films and glasses", "design": {"base": "Pb", "second": "Te", "second_percent": 31, "third": "Zr", "third_percent": 29, "fourth": "Bi", "fourth_percent": 17}, "nominal_atomic_percent": {"Bi": 6.33, "O": 62.76, "Pb": 8.57, "Te": 11.55, "Zr": 10.8}, "method": "One cell of this glass, which learned potentials quenched from the melt and DFT then relaxed. One cell's values scatter about the glass's. Springs kept the hot anions from pairing. So fast a quench leaves more disorder than a real glass has, and the composition may really crystallise or unmix. VASP then calculated the cells in r²SCAN+rVV10 at one k-point, without spin. A cell counts as relaxed if no force is over 0.15 eV/Å. A learned potential proposes how the ions follow a strain or a field, and directions in which it slides are pinned. That can leave one cell's modulus a fifth too high. The moduli are Voigt's averages, an upper bound. Neighbours are counted within 1.32 times the cation's usual distance to its three nearest anions, and their means are over the cations. The mean bond length averages each kind of bond's median. The formation energy is from the elements' crystals and molecules, whose runs had their own cutoff and k-meshes, with no correction. The electrons' responses are plain r²SCAN's. ε∞ and the Born charges are from our DFT code, by perturbation theory on a 3×3×3 mesh, and the ions' part of κ from its r²SCAN+rVV10 forces at one k-point. For the charges and the ions' part, our DFT code first relaxed each cell's atoms and volume again, in r²SCAN+rVV10. ε∞, the other values and any relaxed structure shown are of the cells as VASP had relaxed them. The spectrum is VASP's, of independent electrons on a 2×2×2 mesh, with the empty bands raised by HSE06's shift. Tauc's line is fitted where α is 30,000 to 200,000 per cm, and no gap is given where it ends well below the cells' lowest transitions. The index is at 633 nm, from our DFT code's ε∞, with that spectrum's dispersion.", "check_against_measurements": {"summary": "Against measurements on dense films and bulk glasses of oxides and oxynitrides, this method's mean error, and its root-mean-square error in a change, were: density 1% low and 5% (45 cases); Young's modulus 18% low and 21% (29 cases); index 1% high and 3% (34 cases); dielectric constant κ 3% low and 37% (76 cases); Tauc gap 13% low and 23% (31 cases, and 1 with no value). Over amorphous materials of all sorts, they were 1% high and 2% for 50 bond lengths, and 1% high and 13% for 53 coordination numbers. No formation energy or thermal conductivity was compared. Those cases had ε∞, the Born charges and the forces from VASP, so the index and κ with our DFT code's haven't been compared with measurements.", "properties": {"density": {"bar": "met", "least_change_taken_as_resolved": "12%"}, "Young's modulus": {"bar": "missed, with an error in a change of 21% (23% among films), against a bar of 11% and 64% for predicting no change", "least_change_taken_as_resolved": "26%"}, "refractive index": {"bar": "missed, with an error in a change of 4.1% among films, against a bar of 3.5% and 19% for predicting no change", "least_change_taken_as_resolved": "7%"}, "dielectric constant κ": {"bar": "missed, with an error in a change of 37% (45% among films), against a bar of 15% and 90% for predicting no change", "least_change_taken_as_resolved": "57%"}, "Tauc gap": {"bar": "missed, with an error in a change of 23%, against a bar of 9% and 39% for predicting no change", "least_change_taken_as_resolved": "26%"}, "mean bond length": {"bar": "missed, with an error in a change of 2.7% among films, against a bar of 2% and 22% for predicting no change", "least_change_taken_as_resolved": "4%"}, "mean coordination number": {"bar": "missed, with an error in a change of 13% (15% among films), against a bar of 10% and 69% for predicting no change", "least_change_taken_as_resolved": "17%"}}}, "atoms_in_the_cell": {"Bi": 6, "O": 64, "Pb": 9, "Te": 12, "Zr": 11}, "density_g_per_cm3": 6.403, "youngs_modulus_gpa": 50.357, "mean_coordination": 5.158, "mean_bond_length_angstrom": 2.229, "formation_energy_ev_per_atom": -2.0, "static_dielectric_constant": 20.437, "refractive_index": 2.178, "tauc_gap_ev": 3.551, "bulk_modulus_gpa": 37.192, "shear_modulus_gpa": 19.758, "electronic_dielectric_constant": 4.475, "hse06_gap_between_levels_at_gamma_ev": 3.669, "failures": [], "structure_from_the_learned_potential": {"cubic_cell_side_angstrom": 12.08, "positions_angstrom": {"Bi": [[6.418, 11.021, 5.006], [8.87, 4.989, 4.395], [3.227, 7.258, 6.71], [12.047, 4.963, 2.347], [2.04, 7.746, 1.257], [5.738, 4.574, 5.951]], "O": [[5.051, 11.757, 7.906], [7.16, 0.39, 3.651], [10.016, 0.665, 4.819], [11.291, 7.691, 3.939], [11.85, 10.224, 5.778], [4.367, 7.576, 1.973], [4.579, 7.194, 4.77], [7.441, 11.068, 0.785], [2.876, 9.21, 0.088], [4.724, 1.833, 9.313], [4.649, 10.289, 10.093], [1.999, 6.956, 8.848], [9.141, 11.795, 10.342], [9.042, 2.671, 11.314], [4.64, 4.682, 0.377], [1.454, 3.532, 2.816], [10.162, 0.981, 7.711], [1.402, 5.616, 4.529], [8.02, 7.112, 8.296], [8.166, 4.708, 1.133], [4.593, 4.871, 9.617], [0.269, 10.523, 11.07], [0.533, 5.269, 7.156], [2.235, 0.307, 11.216], [2.275, 8.25, 3.339], [3.862, 9.568, 6.755], [8.34, 9.834, 4.696], [7.507, 5.59, 10.599], [7.156, 1.88, 1.1], [11.548, 10.599, 8.352], [8.251, 3.437, 5.907], [7.611, 1.993, 9.01], [11.222, 7.871, 7.322], [7.373, 0.532, 6.315], [10.794, 3.263, 8.712], [1.717, 11.097, 4.067], [0.806, 1.408, 7.974], [6.51, 5.012, 7.81], [0.545, 0.292, 1.442], [11.554, 1.207, 10.545], [9.835, 5.874, 6.112], [1.891, 2.847, 5.592], [7.777, 7.116, 3.717], [6.281, 9.396, 3.058], [4.973, 7.561, 8.009], [2.418, 11.545, 8.826], [1.579, 4.302, 9.664], [11.048, 10.734, 3.188], [7.186, 9.801, 7.661], [6.622, 8.57, 9.846], [4.349, 11.985, 4.35], [9.903, 0.8, 1.746], [5.266, 2.631, 6.524], [5.343, 0.568, 11.666], [11.04, 3.435, 1.325], [4.85, 7.062, 10.939], [3.73, 5.017, 6.482], [1.114, 8.1, 5.653], [3.293, 11.272, 1.753], [8.76, 2.944, 3.29], [10.999, 4.825, 4.121], [7.259, 7.228, 0.797], [9.038, 8.037, 10.847], [0.668, 9.329, 1.7]], "Pb": [[6.118, 5.662, 2.036], [8.929, 4.879, 7.965], [0.748, 2.204, 12.066], [9.691, 10.832, 0.134], [9.734, 11.013, 6.578], [5.382, 9.102, 11.992], [2.95, 3.238, 7.929], [2.953, 11.626, 6.591], [6.362, 2.855, 10.925]], "Te": [[4.235, 8.604, 3.587], [2.516, 4.089, 4.381], [6.2, 0.266, 1.331], [3.677, 5.568, 11.11], [8.133, 8.833, 3.102], [8.643, 6.347, 11.913], [11.283, 0.504, 3.035], [8.391, 8.792, 9.07], [0.451, 9.231, 7.294], [11.44, 2.319, 7.206], [2.874, 0.25, 3.238], [0.568, 5.744, 8.996]], "Zr": [[6.125, 6.453, 9.226], [8.326, 1.651, 4.769], [3.974, 0.088, 10.068], [0.39, 9.304, 3.894], [9.55, 1.513, 9.781], [11.724, 6.485, 5.554], [6.169, 1.387, 7.777], [1.558, 10.813, 0.447], [9.058, 2.836, 1.236], [0.558, 11.835, 9.582], [5.296, 9.644, 8.272]]}}, "structure_relaxed_by_dft": {"cubic_cell_side_angstrom": 12.008, "positions_angstrom": {"Bi": [[6.375, 10.928, 4.983], [8.788, 4.992, 4.358], [3.156, 7.185, 6.664], [11.985, 4.95, 2.357], [2.066, 7.666, 1.272], [5.703, 4.556, 5.872]], "O": [[5.049, 11.678, 7.842], [7.115, 0.381, 3.609], [9.975, 0.689, 4.799], [11.202, 7.631, 3.921], [11.806, 10.173, 5.778], [4.339, 7.549, 1.987], [4.52, 7.104, 4.745], [7.396, 11.005, 0.756], [2.833, 9.13, 0.026], [4.693, 1.828, 9.232], [4.599, 10.188, 10.003], [1.926, 6.905, 8.842], [9.107, 11.762, 10.26], [8.968, 2.749, 11.217], [4.602, 4.63, 0.374], [1.476, 3.522, 2.802], [10.147, 1.028, 7.667], [1.393, 5.581, 4.513], [7.944, 7.037, 8.214], [8.157, 4.708, 1.15], [4.506, 4.821, 9.565], [0.177, 10.499, 11.044], [0.534, 5.221, 7.144], [2.211, 0.273, 11.141], [2.287, 8.255, 3.354], [3.825, 9.505, 6.655], [8.325, 9.776, 4.663], [7.444, 5.533, 10.563], [7.125, 1.853, 1.054], [11.48, 10.536, 8.335], [8.105, 3.416, 5.872], [7.599, 2.042, 8.91], [11.146, 7.822, 7.303], [7.35, 0.498, 6.286], [10.806, 3.31, 8.637], [1.695, 11.081, 4.044], [0.833, 1.423, 7.941], [6.411, 4.939, 7.778], [0.592, 0.3, 1.476], [11.502, 1.264, 10.509], [9.752, 5.821, 6.111], [1.84, 2.815, 5.552], [7.761, 7.101, 3.694], [6.289, 9.339, 3.018], [4.919, 7.491, 7.949], [2.392, 11.436, 8.761], [1.545, 4.284, 9.676], [10.984, 10.687, 3.179], [7.147, 9.701, 7.559], [6.592, 8.519, 9.765], [4.324, 11.902, 4.304], [9.879, 0.804, 1.747], [5.206, 2.592, 6.418], [5.299, 0.525, 11.587], [11.003, 3.419, 1.281], [4.802, 6.995, 10.89], [3.652, 4.96, 6.396], [1.095, 8.05, 5.638], [3.276, 11.14, 1.759], [8.676, 2.943, 3.26], [10.926, 4.758, 4.134], [7.253, 7.211, 0.786], [8.999, 7.956, 10.739], [0.641, 9.234, 1.699]], "Pb": [[6.094, 5.64, 2.024], [8.829, 4.781, 7.941], [0.827, 2.232, 0.007], [9.683, 10.718, 0.083], [9.664, 10.972, 6.548], [5.366, 9.064, 11.922], [2.951, 3.217, 7.928], [2.913, 11.596, 6.518], [6.351, 2.903, 10.862]], "Te": [[4.222, 8.557, 3.608], [2.513, 4.065, 4.384], [6.158, 0.259, 1.312], [3.619, 5.526, 11.064], [8.13, 8.803, 3.06], [8.61, 6.295, 11.841], [11.242, 0.518, 3.041], [8.346, 8.709, 8.965], [0.451, 9.176, 7.292], [11.427, 2.342, 7.144], [2.867, 0.261, 3.186], [0.51, 5.689, 8.979]], "Zr": [[6.063, 6.399, 9.18], [8.256, 1.642, 4.731], [3.957, 0.069, 9.996], [0.381, 9.248, 3.888], [9.518, 1.559, 9.72], [11.632, 6.436, 5.554], [6.138, 1.408, 7.714], [1.531, 10.712, 0.462], [9.038, 2.795, 1.225], [0.559, 11.795, 9.546], [5.251, 9.57, 8.183]]}}, "run_times": ["r²SCAN response to a field in our DFT code, 8 runs (97 to 102 atoms): 37 to 48 s each on one H100.", "r²SCAN+rVV10 relaxation in our DFT code, 4 runs (97 to 102 atoms): 77 to 289 s each on 8 vCPUs (AMD EPYC, Intel Xeon).", "r²SCAN+rVV10 force constants in our DFT code, along moves proposed by the learned potential PET-MAD-S 1.6, 4 runs (97 to 102 atoms): 167 to 487 s each on 8 vCPUs (AMD EPYC, Intel Xeon)."]}